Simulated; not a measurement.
{"series": "CHCCHCHCC* → CHCCH* + CHCC*, on the clean faces of conductors", "what_changes": "the face", "about": "These values are gathered from the members' own records, and the series may have further members that aren't given here. A pair of members is compared in the methods that have both. The methods disagree on it if two put it in opposite orders, each by more than any stated margin, and it's otherwise too close to tell if one is within that margin. Signs are counted likewise. A percentage is null where the mean size is within the margin. Agreement between methods doesn't show that they're right.", "quantities": [{"quantity": "the reaction's energy, in eV", "methods_and_checks": ["Plane-wave PAW DFT. rev-vdW-DF2 made the structures and vibrations, from starts that learned potentials proposed, and r²SCAN+rVV10, optB88-vdW and RPBE are single points on those structures. optB88-vdW is close kin to rev-vdW-DF2, so their agreement shows little, and RPBE has no dispersion, so it binds large fragments too weakly. A star marks what is adsorbed. Each fragment is alone in its cell on a clean face, where a film that grows is crowded and rough. Energies are electronic, with no zero-point energy unless they say so. Against 9 binding energies of H, O and small molecules on Ru, Rh and Ir, derived from measurements, the mean absolute error was 0.33 eV (29% of the mean size) in rev-vdW-DF2, 0.49 (43%) in r²SCAN+rVV10, 0.33 (29%) in optB88-vdW and 0.29 (25%) in RPBE. In rev-vdW-DF2, all of them were too strong. RPBE's error is mostly that of NH₃ and two alkanes, which it binds too weakly or not at all. In rev-vdW-DF2, 7 differences between them of over 0.2 eV (0.61 on average) were 25% off, and 100% had the right sign. So rev-vdW-DF2 missed our pass mark (0.2 eV and 25%, with differences under 50% off and 85% right in sign). Trends between faces are barely tested. No measured case had a halogen, a precursor or a large ligand, or was on Mo or a compound."], "members": [{"member": "IrSi(011)", "rev-vdW-DF2": 0.77, "r²SCAN+rVV10": 0.84, "optB88-vdW": 0.91, "RPBE": 1.03}, {"member": "PtSi(011)", "rev-vdW-DF2": 0.88, "r²SCAN+rVV10": 0.76, "optB88-vdW": 0.89, "RPBE": 0.97}], "agreement": {"margin": 0.05, "all methods but RPBE": {"on_each_member's_sign": {"agree": 2, "disagree": 0}, "on_each_pair's_order": {"agree": 0, "disagree": 1}}, "all methods": {"on_each_member's_sign": {"agree": 2, "disagree": 0}, "on_each_pair's_order": {"agree": 0, "disagree": 1}}, "r²SCAN+rVV10 against rev-vdW-DF2": {"on_each_member's_sign": {"agree": 2, "disagree": 0}, "on_each_pair's_order": {"agree": 0, "disagree": 1}, "mean_difference": -0.025, "mean_absolute_difference_as_percent_of_the_mean_size": 11.5, "mean_absolute_difference_in_changes_between_members_as_percent_of_their_mean_size": 172.7}, "optB88-vdW against rev-vdW-DF2": {"on_each_member's_sign": {"agree": 2, "disagree": 0}, "on_each_pair's_order": {"agree": 0, "disagree": 0, "too_close_to_tell": 1}, "mean_difference": 0.075, "mean_absolute_difference_as_percent_of_the_mean_size": 9.1, "mean_absolute_difference_in_changes_between_members_as_percent_of_their_mean_size": 118.2}, "RPBE against rev-vdW-DF2": {"on_each_member's_sign": {"agree": 2, "disagree": 0}, "on_each_pair's_order": {"agree": 0, "disagree": 1}, "mean_difference": 0.175, "mean_absolute_difference_as_percent_of_the_mean_size": 21.2, "mean_absolute_difference_in_changes_between_members_as_percent_of_their_mean_size": 154.5}}}, {"quantity": "the barrier, as the rise from the reactants to the highest of them, the top and the products, in eV", "methods_and_checks": ["Plane-wave PAW DFT. rev-vdW-DF2 made the structures and vibrations, from starts that learned potentials proposed, and r²SCAN+rVV10, optB88-vdW and RPBE are single points on those structures. optB88-vdW is close kin to rev-vdW-DF2, so their agreement shows little, and RPBE has no dispersion, so it binds large fragments too weakly. A star marks what is adsorbed. Each fragment is alone in its cell on a clean face, where a film that grows is crowded and rough. Energies are electronic, with no zero-point energy unless they say so. Against 15 barriers of small molecules on Ru, Rh, Ir and NiAl, derived from measurements (three are those of functionals that match molecular beams, one of them RPBE), the mean absolute error was 0.41 eV (46% of the mean size) in rev-vdW-DF2, 0.50 (55%) in r²SCAN+rVV10, 0.35 (39%) in optB88-vdW and 0.16 (18%) in RPBE. On average rev-vdW-DF2 put the 7 from the gas 0.56 eV (77%) too low, the 5 splittings on the surface 0.29 eV (31%) too low and the 3 recombinations 0.28 eV (22%) too high. In rev-vdW-DF2, 29 differences between them of over 0.2 eV (0.87 on average) were 58% off, and 86% had the right sign. So rev-vdW-DF2 missed our pass mark (0.2 eV and 25%, with differences under 50% off and 85% right in sign). RPBE met it. Trends between faces are barely tested. No measured case had a halogen, a precursor or a large ligand, or was on Mo or a silicide."], "members": [{"member": "IrSi(011)", "rev-vdW-DF2": 1.93, "r²SCAN+rVV10": 2.04, "optB88-vdW": 1.9, "RPBE": 2.14}, {"member": "PtSi(011)", "rev-vdW-DF2": 2.23, "r²SCAN+rVV10": 2.34, "optB88-vdW": 2.26, "RPBE": 2.63}], "agreement": {"margin": 0.05, "all methods but RPBE": {"on_each_member's_sign": {"agree": 2, "disagree": 0}, "on_each_pair's_order": {"agree": 1, "disagree": 0}}, "all methods": {"on_each_member's_sign": {"agree": 2, "disagree": 0}, "on_each_pair's_order": {"agree": 1, "disagree": 0}}, "r²SCAN+rVV10 against rev-vdW-DF2": {"on_each_member's_sign": {"agree": 2, "disagree": 0}, "on_each_pair's_order": {"agree": 1, "disagree": 0}, "mean_difference": 0.11, "mean_absolute_difference_as_percent_of_the_mean_size": 5.3, "mean_absolute_difference_in_changes_between_members_as_percent_of_their_mean_size": 0.0}, "optB88-vdW against rev-vdW-DF2": {"on_each_member's_sign": {"agree": 2, "disagree": 0}, "on_each_pair's_order": {"agree": 1, "disagree": 0}, "mean_difference": 0.0, "mean_absolute_difference_as_percent_of_the_mean_size": 1.4, "mean_absolute_difference_in_changes_between_members_as_percent_of_their_mean_size": 20.0}, "RPBE against rev-vdW-DF2": {"on_each_member's_sign": {"agree": 2, "disagree": 0}, "on_each_pair's_order": {"agree": 1, "disagree": 0}, "mean_difference": 0.305, "mean_absolute_difference_as_percent_of_the_mean_size": 14.7, "mean_absolute_difference_in_changes_between_members_as_percent_of_their_mean_size": 63.3}}}]}